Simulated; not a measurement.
{"material": "amorphous Zn₅₅Si₁₉In₁₇W₉ oxide", "family": "amorphous oxide semiconductors", "design": {"base": "Zn", "second": "In", "second_percent": 17, "third": "W", "third_percent": 9, "fourth": "Si", "fourth_percent": 19}, "nominal_atomic_percent": {"In": 6.92, "O": 59.27, "Si": 7.74, "W": 3.67, "Zn": 22.4}, "method": "One cell of this glass, which learned potentials quenched from the melt and DFT then relaxed. One cell's values scatter about the glass's. Springs kept the hot anions from pairing. So fast a quench leaves more disorder than a real glass has, and the composition may really crystallise or unmix. VASP then calculated the cells in r²SCAN+rVV10 at one k-point, without spin. A cell counts as relaxed if no force is over 0.15 eV/Å. A learned potential proposes how the ions follow a strain or a field, and directions in which it slides are pinned. That can leave one cell's modulus a fifth too high. The moduli are Voigt's averages, an upper bound. Neighbours are counted within 1.32 times the cation's usual distance to its three nearest anions, and their means are over the cations. The mean bond length averages each kind of bond's median. The formation energy is from the elements' crystals and molecules, whose runs had their own cutoff and k-meshes, with no correction. The electrons' responses are plain r²SCAN's. The spectrum is of independent electrons on a finer mesh, with the empty bands raised by HSE06's shift. Tauc's line is fitted where α is 30,000 to 200,000 per cm, and no gap is given where it ends well below the cells' lowest transitions. The index is at 633 nm, from ε∞ in a finite field, with that spectrum's dispersion.", "check_against_measurements": {"summary": "Against measurements on dense films and bulk glasses of oxides and oxynitrides, this method's mean error, and its root-mean-square error in a change, were: density 1% low and 5% (45 cases); Young's modulus 18% low and 21% (29 cases); index 1% high and 3% (34 cases); dielectric constant κ 3% low and 37% (76 cases); Tauc gap 13% low and 23% (31 cases, and 1 with no value). Over amorphous materials of all sorts, they were 1% high and 2% for 50 bond lengths, and 1% high and 13% for 53 coordination numbers. No formation energy or thermal conductivity was compared.", "properties": {"density": {"bar": "met", "least_change_taken_as_resolved": "12%"}, "Young's modulus": {"bar": "missed, with an error in a change of 21% (23% among films), against a bar of 11% and 64% for predicting no change", "least_change_taken_as_resolved": "26%"}, "refractive index": {"bar": "missed, with an error in a change of 4.1% among films, against a bar of 3.5% and 19% for predicting no change", "least_change_taken_as_resolved": "7%"}, "dielectric constant κ": {"bar": "missed, with an error in a change of 37% (45% among films), against a bar of 15% and 90% for predicting no change", "least_change_taken_as_resolved": "57%"}, "mean bond length": {"bar": "missed, with an error in a change of 2.7% among films, against a bar of 2% and 22% for predicting no change", "least_change_taken_as_resolved": "4%"}, "mean coordination number": {"bar": "missed, with an error in a change of 13% (15% among films), against a bar of 10% and 69% for predicting no change", "least_change_taken_as_resolved": "17%"}}}, "atoms_in_the_cell": {"In": 6, "O": 59, "Si": 8, "W": 4, "Zn": 22}, "density_g_per_cm3": 5.372, "youngs_modulus_gpa": 79.395, "mean_coordination": 4.5, "mean_bond_length_angstrom": 1.935, "formation_energy_ev_per_atom": -2.058, "bulk_modulus_gpa": 74.375, "shear_modulus_gpa": 30.026, "failures": [], "structure_from_the_learned_potential": {"cubic_cell_side_angstrom": 10.773, "positions_angstrom": {"In": [[3.224, 1.109, 8.731], [1.431, 10.18, 4.03], [7.224, 5.936, 10.553], [5.092, 10.625, 3.725], [9.63, 7.018, 5.022], [8.937, 1.314, 0.973]], "O": [[5.203, 1.155, 5.41], [1.28, 10.768, 8.632], [9.287, 7.5, 7.089], [7.991, 0.675, 2.682], [6.122, 7.01, 1.277], [5.796, 9.522, 9.594], [10.48, 0.479, 3.475], [3.415, 10.06, 7.514], [4.398, 2.749, 8.684], [8.589, 0.938, 5.504], [3.115, 0.72, 4.226], [3.607, 6.345, 5.128], [8.576, 9.886, 8.468], [2.707, 1.716, 6.716], [6.768, 6.651, 8.401], [10.458, 6.789, 3.106], [7.752, 4.203, 9.484], [7.868, 10.23, 0.227], [7.593, 2.988, 7.151], [7.646, 6.623, 4.518], [2.052, 3.367, 10.382], [8.798, 5.87, 1.309], [8.448, 7.676, 9.844], [0.989, 10.4, 6.111], [2.94, 6.876, 2.631], [4.831, 8.434, 4.028], [6.262, 4.045, 0.926], [3.286, 0.378, 10.68], [0.536, 2.89, 4.981], [1.51, 8.217, 7.647], [2.253, 8.398, 4.701], [5.938, 1.453, 10.454], [10.204, 2.115, 7.783], [10.752, 7.743, 0.713], [5.096, 2.18, 2.555], [9.572, 4.74, 7.183], [8.443, 1.58, 9.608], [4.163, 7.283, 8.008], [6.666, 8.645, 6.889], [3.729, 3.378, 5.204], [1.903, 2.141, 1.914], [1.683, 4.208, 7.818], [1.144, 4.648, 1.827], [5.046, 5.474, 9.776], [1.989, 9.759, 2.104], [1.616, 5.886, 9.889], [3.734, 4.232, 1.536], [10.426, 4.094, 9.689], [10.528, 0.163, 0.158], [5.286, 10.101, 1.726], [9.682, 2.934, 1.877], [0.712, 5.998, 5.304], [5.107, 4.982, 7.088], [8.617, 8.435, 2.049], [9.573, 9.095, 4.719], [5.702, 4.718, 3.365], [7.014, 9.828, 4.277], [3.277, 7.846, 0.046], [6.433, 0.547, 7.841]], "Si": [[3.66, 1.777, 5.367], [1.246, 4.437, 9.382], [1.784, 9.807, 7.408], [5.226, 6.082, 8.253], [2.22, 3.572, 1.236], [3.474, 7.55, 4.039], [9.645, 7.219, 1.791], [5.249, 3.73, 2.147]], "W": [[8.92, 3.462, 8.21], [8.035, 8.168, 8.096], [8.762, 10.62, 4.127], [6.94, 0.305, 9.522]], "Zn": [[4.983, 9.06, 7.799], [2.067, 7.052, 6.224], [10.11, 4.44, 0.836], [1.8, 8.03, 1.33], [1.541, 0.428, 0.92], [6.867, 1.499, 6.232], [0.512, 4.31, 6.219], [6.841, 8.96, 1.486], [6.553, 8.096, 4.988], [0.233, 2.448, 3.182], [4.574, 1.141, 1.102], [3.529, 3.736, 7.28], [10.228, 0.577, 9.0], [4.919, 4.902, 5.116], [7.007, 6.091, 2.801], [9.569, 9.19, 0.102], [4.26, 9.423, 0.186], [2.481, 7.333, 9.118], [4.25, 6.312, 0.81], [5.703, 3.476, 9.856], [0.646, 1.551, 6.308], [1.345, 5.772, 3.397]]}}, "structure_relaxed_by_dft": {"cubic_cell_side_angstrom": 10.761, "positions_angstrom": {"In": [[3.225, 1.121, 8.731], [1.413, 10.154, 4.027], [7.206, 5.951, 10.54], [5.093, 10.62, 3.714], [9.637, 7.003, 5.036], [8.903, 1.315, 0.98]], "O": [[5.194, 1.173, 5.396], [1.277, 0.004, 8.634], [9.292, 7.517, 7.097], [7.971, 0.713, 2.704], [6.112, 6.998, 1.289], [5.811, 9.493, 9.56], [10.46, 0.473, 3.46], [3.41, 10.053, 7.515], [4.399, 2.759, 8.679], [8.577, 0.916, 5.528], [3.101, 0.699, 4.231], [3.62, 6.333, 5.12], [8.56, 9.905, 8.463], [2.7, 1.717, 6.717], [6.76, 6.66, 8.365], [10.45, 6.77, 3.11], [7.746, 4.221, 9.476], [7.851, 10.226, 0.237], [7.593, 2.997, 7.134], [7.656, 6.593, 4.524], [2.047, 3.353, 10.371], [8.775, 5.871, 1.318], [8.413, 7.68, 9.843], [0.981, 10.379, 6.109], [2.955, 6.859, 2.619], [4.827, 8.437, 4.038], [6.271, 4.033, 0.925], [3.28, 0.368, 10.664], [0.536, 2.883, 4.976], [1.504, 8.206, 7.657], [2.244, 8.374, 4.69], [5.927, 1.445, 10.45], [10.198, 2.127, 7.776], [10.73, 7.736, 0.712], [5.093, 2.163, 2.56], [9.572, 4.758, 7.168], [8.421, 1.598, 9.585], [4.139, 7.252, 7.962], [6.66, 8.664, 6.868], [3.699, 3.381, 5.182], [1.908, 2.129, 1.917], [1.69, 4.218, 7.814], [1.152, 4.646, 1.827], [5.048, 5.48, 9.759], [1.964, 9.736, 2.1], [1.607, 5.881, 9.899], [3.741, 4.216, 1.53], [10.41, 4.081, 9.673], [10.499, 0.173, 0.163], [5.271, 10.086, 1.721], [9.676, 2.934, 1.863], [0.738, 5.993, 5.31], [5.125, 4.957, 7.069], [8.603, 8.434, 2.075], [9.582, 9.079, 4.713], [5.707, 4.709, 3.36], [7.007, 9.805, 4.251], [3.28, 7.834, 0.041], [6.395, 0.576, 7.831]], "Si": [[3.641, 1.775, 5.356], [1.244, 4.432, 9.377], [1.776, 9.796, 7.412], [5.224, 6.069, 8.228], [2.223, 3.562, 1.239], [3.479, 7.539, 4.032], [9.63, 7.218, 1.803], [5.255, 3.713, 2.147]], "W": [[8.918, 3.479, 8.201], [8.015, 8.18, 8.085], [8.747, 10.605, 4.128], [6.939, 0.309, 9.5]], "Zn": [[4.967, 9.037, 7.762], [2.102, 7.043, 6.243], [10.095, 4.45, 0.838], [1.795, 8.011, 1.319], [1.53, 0.422, 0.915], [6.852, 1.525, 6.219], [0.53, 4.302, 6.208], [6.829, 8.945, 1.5], [6.553, 8.069, 4.967], [0.222, 2.444, 3.181], [4.561, 1.135, 1.097], [3.527, 3.739, 7.268], [10.209, 0.587, 8.992], [4.925, 4.882, 5.105], [7.029, 6.06, 2.797], [9.548, 9.182, 0.095], [4.272, 9.405, 0.168], [2.481, 7.32, 9.114], [4.238, 6.298, 0.822], [5.721, 3.465, 9.839], [0.63, 1.537, 6.297], [1.358, 5.762, 3.404]]}}, "run_times": ["melt and quench on the learned potential PET-MAD-S 1.6 (with VASP's single points, to correct its pressure), 6 runs (96 to 103 atoms): 2,642 to 4,518 s each on 16 vCPUs (AMD EPYC).", "r²SCAN+rVV10 relaxation in VASP, 6 runs (96 to 103 atoms): 644 to 7,963 s each on 16 vCPUs (AMD EPYC).", "r²SCAN response to a field in VASP, 4 runs (96 to 102 atoms): 2,625 to 3,818 s each on 16 vCPUs (AMD EPYC).", "r²SCAN+rVV10 force constants in VASP, 4 runs (96 to 102 atoms): 1,690 to 2,676 s each on 16 vCPUs (AMD EPYC, Intel Xeon).", "r²SCAN+rVV10 elastic constants in VASP, 6 runs (96 to 103 atoms): 1,877 to 6,320 s each on 16 vCPUs (AMD EPYC).", "HSE06 levels in VASP, 4 runs (96 to 102 atoms): 212 to 357 s each on 16 vCPUs (AMD EPYC, Intel Xeon).", "r²SCAN optical spectrum in VASP, 4 runs (96 to 102 atoms): 1,040 to 2,026 s each on 16 vCPUs (AMD EPYC, Intel Xeon)."]}